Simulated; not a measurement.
{"formula": "(NH4)2Mg3(HPO4)4·8H2O", "space_group": "P-1", "property": "electric field gradients and quadrupole couplings", "method": {"name": "r²SCAN+rVV10", "program": "dft", "known_error": "In our tests on 74 crystals, 83 quadrupole couplings of various elements lay typically 10% from the measured ones, and within 25% four times in five, though small ones can be far off."}, "notes": ["The gradients are for atoms at rest. Vzz is the tensor's principal value of largest size. A coupling is the size of eQVzz/h, for the isotope's tabulated quadrupole moment Q (Stone, IAEA, INDC(NDS)-0833, 2021). A site's number counts its element's sites in the structure's order.", "Our tests had no ²H, and no ¹⁴N in a molecule. Where water or a CH₃, NH₃ or NH₄ group turns, a measured coupling is an average, and can be far smaller.", "The remaining notes are on the crystal's structure and ground state.", "The gap in r²SCAN+rVV10 is typically 20 to 30% too narrow, by our tests."], "caution": "Some of these results are doubtful; see the notes after them.", "values": {"sites": {"N": {"Vzz_1e21_V_per_m2": 0.36, "asymmetry": 0.29, "Vzz_axis": "at 13° to the line to its nearest atom, an H", "isotope": "14N", "quadrupole_coupling_size_MHz": 0.176, "highest_NQR_line_MHz": 0.145}, "H1": {"Vzz_1e21_V_per_m2": 2.63, "asymmetry": 0.14, "isotope": "2H", "quadrupole_coupling_size_MHz": 0.181, "highest_NQR_line_MHz": 0.142}, "H2": {"Vzz_1e21_V_per_m2": 3.19, "asymmetry": 0.11, "isotope": "2H", "quadrupole_coupling_size_MHz": 0.22, "highest_NQR_line_MHz": 0.171}, "H3": {"Vzz_1e21_V_per_m2": 2.19, "asymmetry": 0.15, "isotope": "2H", "quadrupole_coupling_size_MHz": 0.151, "highest_NQR_line_MHz": 0.119}, "H4": {"Vzz_1e21_V_per_m2": 3.43, "asymmetry": 0.1, "isotope": "2H", "quadrupole_coupling_size_MHz": 0.237, "highest_NQR_line_MHz": 0.183}, "H5": {"Vzz_1e21_V_per_m2": 2.87, "asymmetry": 0.01, "isotope": "2H", "quadrupole_coupling_size_MHz": 0.198, "highest_NQR_line_MHz": 0.149}, "H6": {"Vzz_1e21_V_per_m2": 3.53, "asymmetry": 0.13, "isotope": "2H", "quadrupole_coupling_size_MHz": 0.244, "highest_NQR_line_MHz": 0.191}, "H7": {"Vzz_1e21_V_per_m2": 3.34, "asymmetry": 0.13, "isotope": "2H", "quadrupole_coupling_size_MHz": 0.231, "highest_NQR_line_MHz": 0.181}, "H8": {"Vzz_1e21_V_per_m2": 3.18, "asymmetry": 0.12, "isotope": "2H", "quadrupole_coupling_size_MHz": 0.219, "highest_NQR_line_MHz": 0.171}, "H9": {"Vzz_1e21_V_per_m2": 2.77, "asymmetry": 0.03, "isotope": "2H", "quadrupole_coupling_size_MHz": 0.192, "highest_NQR_line_MHz": 0.145}, "H10": {"Vzz_1e21_V_per_m2": 3.12, "asymmetry": 0.15, "isotope": "2H", "quadrupole_coupling_size_MHz": 0.215, "highest_NQR_line_MHz": 0.169}, "H11": {"Vzz_1e21_V_per_m2": 3.63, "asymmetry": 0.11, "isotope": "2H", "quadrupole_coupling_size_MHz": 0.251, "highest_NQR_line_MHz": 0.195}, "H12": {"Vzz_1e21_V_per_m2": 2.58, "asymmetry": 0.01, "isotope": "2H", "quadrupole_coupling_size_MHz": 0.178, "highest_NQR_line_MHz": 0.134}, "H13": {"Vzz_1e21_V_per_m2": 2.92, "asymmetry": 0.11, "isotope": "2H", "quadrupole_coupling_size_MHz": 0.202, "highest_NQR_line_MHz": 0.157}, "H14": {"Vzz_1e21_V_per_m2": 2.61, "asymmetry": 0.02, "isotope": "2H", "quadrupole_coupling_size_MHz": 0.18, "highest_NQR_line_MHz": 0.136}, "Mg1": {"Vzz_1e21_V_per_m2": -0.79, "asymmetry": 0.49, "isotope": "25Mg", "quadrupole_coupling_size_MHz": 3.78, "highest_NQR_line_MHz": 1.09}, "Mg2": {"Vzz_1e21_V_per_m2": 0.98, "asymmetry": 0.71, "isotope": "25Mg", "quadrupole_coupling_size_MHz": 4.72, "highest_NQR_line_MHz": 1.31}, "P1": {"Vzz_1e21_V_per_m2": 4.53, "asymmetry": 0.48}, "P2": {"Vzz_1e21_V_per_m2": 3.54, "asymmetry": 0.5}, "O1": {"Vzz_1e21_V_per_m2": -11.5, "asymmetry": 0.98, "isotope": "17O", "quadrupole_coupling_size_MHz": 7.09, "highest_NQR_line_MHz": 1.88}, "O2": {"Vzz_1e21_V_per_m2": 8.26, "asymmetry": 0.22, "isotope": "17O", "quadrupole_coupling_size_MHz": 5.11, "highest_NQR_line_MHz": 1.52}, "O3": {"Vzz_1e21_V_per_m2": 10.6, "asymmetry": 0.92, "isotope": "17O", "quadrupole_coupling_size_MHz": 6.54, "highest_NQR_line_MHz": 1.75}, "O4": {"Vzz_1e21_V_per_m2": 8.57, "asymmetry": 0.08, "isotope": "17O", "quadrupole_coupling_size_MHz": 5.3, "highest_NQR_line_MHz": 1.59}, "O5": {"Vzz_1e21_V_per_m2": -13.6, "asymmetry": 0.77, "isotope": "17O", "quadrupole_coupling_size_MHz": 8.4, "highest_NQR_line_MHz": 2.31}, "O6": {"Vzz_1e21_V_per_m2": -12.2, "asymmetry": 0.82, "isotope": "17O", "quadrupole_coupling_size_MHz": 7.57, "highest_NQR_line_MHz": 2.06}, "O7": {"Vzz_1e21_V_per_m2": -12.2, "asymmetry": 0.82, "isotope": "17O", "quadrupole_coupling_size_MHz": 7.56, "highest_NQR_line_MHz": 2.06}, "O8": {"Vzz_1e21_V_per_m2": 8.49, "asymmetry": 0.17, "isotope": "17O", "quadrupole_coupling_size_MHz": 5.25, "highest_NQR_line_MHz": 1.57}, "O9": {"Vzz_1e21_V_per_m2": 8.44, "asymmetry": 0.11, "isotope": "17O", "quadrupole_coupling_size_MHz": 5.22, "highest_NQR_line_MHz": 1.56}, "O10": {"Vzz_1e21_V_per_m2": 7.98, "asymmetry": 0.13, "isotope": "17O", "quadrupole_coupling_size_MHz": 4.94, "highest_NQR_line_MHz": 1.48}, "O11": {"Vzz_1e21_V_per_m2": -13.2, "asymmetry": 0.79, "isotope": "17O", "quadrupole_coupling_size_MHz": 8.2, "highest_NQR_line_MHz": 2.24}, "O12": {"Vzz_1e21_V_per_m2": 8.3, "asymmetry": 0.17, "isotope": "17O", "quadrupole_coupling_size_MHz": 5.14, "highest_NQR_line_MHz": 1.53}}}, "structure": {"cell": {"a": 6.658, "b": 7.552, "c": 10.673, "alpha": 105.26, "beta": 96.99, "gamma": 98.3}, "sites": [["N", "2i", 0.3149, 0.5292, 0.2099], ["H", "2i", 0.0154, 0.7774, 0.7222], ["H", "2i", 0.1014, 0.8207, 0.4134], ["H", "2i", 0.1522, 0.3782, 0.7309], ["H", "2i", 0.1841, 0.2691, 0.9093], ["H", "2i", 0.1786, 0.4344, 0.18], ["H", "2i", 0.2665, 0.0511, 0.2342], ["H", "2i", 0.2883, 0.8795, 0.1166], ["H", "2i", 0.2995, 0.9645, 0.4167], ["H", "2i", 0.3025, 0.6335, 0.2918], ["H", "2i", 0.3036, 0.1189, 0.6572], ["H", "2i", 0.3248, 0.0658, 0.7875], ["H", "2i", 0.3425, 0.5863, 0.134], ["H", "2i", 0.3791, 0.2178, 0.9784], ["H", "2i", 0.4312, 0.459, 0.2316], ["Mg", "1a", 0, 0, 0], ["Mg", "2i", 0.3371, 0.7644, 0.5995], ["P", "2i", 0.2021, 0.303, 0.4682], ["P", "2i", 0.2457, 0.6588, 0.871], ["O", "2i", 0.0162, 0.7796, 0.6288], ["O", "2i", 0.0627, 0.7629, 0.8723], ["O", "2i", 0.1467, 0.4412, 0.827], ["O", "2i", 0.1599, 0.2553, 0.5945], ["O", "2i", 0.1971, 0.966, 0.1492], ["O", "2i", 0.2301, 0.1709, 0.9438], ["O", "2i", 0.2531, 0.84, 0.4271], ["O", "2i", 0.2586, 0.5069, 0.4806], ["O", "2i", 0.3548, 0.1892, 0.4038], ["O", "2i", 0.3713, 0.7011, 0.0078], ["O", "2i", 0.3808, 0.0482, 0.7056], ["O", "2i", 0.3762, 0.6926, 0.7695]], "relaxed_in": "r²SCAN+rVV10", "starting_structure": "a measured one from the Crystallography Open Database"}, "ground_state": {"method": "r²SCAN+rVV10", "program": "dft", "energy_above_hull_meV_per_atom": 0, "magnetic_order": "none"}, "notes_on_the_results": {"notes": ["By Löwdin's projections, N's p orbital along the axis of Vzz holds 1.41 electrons, and the two across it 1.42 each on average. These counts move charge from anions to cations, so they compare only between sites with like neighbours, and to about 0.03 electron. In our tests an imbalance of under 0.2 electron followed the gradient poorly.", "Where the asymmetry is near 1, Vzz's sign and axis say little."]}, "run_times": {"this_property": ["r²SCAN+rVV10 single point with electric field gradients (61 atoms, 96 k-points): 35 s on 16 vCPUs (AMD EPYC).", "r²SCAN+rVV10 single point (61 atoms, 96 k-points): 46 s on 16 vCPUs (AMD EPYC).", "Together these used 22 vCPU-minutes."]}}